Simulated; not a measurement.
{"formula": "CaSO4·2H2O", "space_group": "C2/c", "property": "refractive index and optical absorption", "method": {"name": "r²SCAN+rVV10 by independent particles, moved to HSE06's gap, without excitons, local fields, phonons or spin–orbit coupling", "program": "dft", "known_error": "In our tests on 54 crystals with direct gaps over 1.2 eV, it missed the refractive index measured below the gap by 3% on average, while Abbe numbers were about a quarter too high, and absorption near the edge was often only half the measured."}, "notes": ["Local fields would lower the index and the absorption most for light polarised perpendicular to its layers. In our tests on four layered semiconductors, that index less the one within the layers was 0.2 to 0.6 too high, so a large birefringence may be half the real one, and a small one many times too small or of the wrong sign.", "The onsets share the error of HSE06's gap. In our tests on 19 crystals other than halides to which it gave over 6 eV, HSE06 missed the measured gap, mostly an edge of absorption, by 0.65 eV on average, and was usually too narrow.", "The remaining notes are on the crystal's structure and ground state.", "The gap in r²SCAN+rVV10 is typically 20 to 30% too narrow, by our tests."], "values": {"refractive_index_at_long_wavelengths": 1.56, "electronic_permittivity": 2.42, "refractive_index_at_589_nm": 1.57, "refractive_index_at_589_nm_by_polarisation": {"at 10° from c": 1.56, "nearly perpendicular to the bc plane": 1.57, "along b": 1.57}, "birefringence_at_long_wavelengths": 0.012, "birefringence_at_589_nm": 0.011, "abbe_number": 84, "onset_of_direct_absorption_at_1_per_μm_eV": 8.28, "onset_above_band_gap_eV": 0.71, "onset_of_direct_absorption_at_10_per_μm_eV": 9.27, "direct_absorption_at_589_nm_per_μm": 0, "efficiency_of_an_ideal_solar_cell_0.5_μm_thick_by_direct_absorption_percent": 0.0}, "measured": ["Measured: refractive index 1.52 (gypsum, at 589 nm).", "Measured: refractive index 1.53 (gypsum, at 589 nm).", "Measured: size of the birefringence 0.009 (gypsum, single crystal, at 589 nm).", "Measured: size of the birefringence 0.01 (gypsum, single crystal, average value for the natural mineral).", "Measured: size of the birefringence 0.00873 (gypsum, at 850 nm, 290 K, gamma minus alpha)."], "structure": {"cell": {"a": 5.602, "b": 15.268, "c": 6.236, "beta": 116.23}, "sites": [["Ca", "4e", 0, 0.174, 0.25], ["H", "8f", -0.0216, 0.4248, 0.0391], ["H", "8f", 0.2455, 0.4975, 0.5171], ["S", "4e", 0, 0.8303, 0.25], ["O", "8f", 0.1502, 0.2259, 0.6576], ["O", "8f", 0.1842, 0.1157, 0.9531], ["O", "8f", 0.2112, 0.4352, 0.521]], "relaxed_in": "r²SCAN+rVV10", "starting_structure": "a calculated one from the Materials Project"}, "ground_state": {"method": "r²SCAN+rVV10", "program": "dft", "energy_above_hull_meV_per_atom": 19, "magnetic_order": "none"}, "notes_on_the_results": {"notes": ["Every transition is moved up by 1.31 eV, which makes the least direct gap 7.57 eV, as in HSE06. That is also its band gap.", "The transition across r²SCAN+rVV10's least direct gap, at Γ, is forbidden or nearly so: its Kane energy 2|p|²/m is under 0.01 eV. The first transition at that point whose mean Kane energy is 1 eV or more lies 0.69 eV higher.", "Direct absorption that is under 1 per μm, but can still matter in a thick piece, begins at the least direct gap of 7.57 eV.", "Some polarisation reaches 1 per μm at 8.23 eV, and at 8.82 eV all of them do, a spread of 0.58 eV. The first polarisation lies at 29° from a and the last at 36° from a, 65° apart.", "Up to 15 eV, the mean ε₂, smoothed, has peaks of 2.6 at 10.6 eV, 2.8 at 12.0 eV and 2.2 at 14.6 eV.", "The remaining notes are on the crystal's structure and ground state.", "Another structure of this formula, a measured one (COD 2300258) in space group C2/c too but with its atoms arranged differently, lies 17 meV per atom below the crystal."]}, "run_times": {"this_property": ["HSE06 single point with band energies (24 atoms, 24 k-points, bands at 3 k-points): 15 s on 16 vCPUs (AMD EPYC).", "r²SCAN+rVV10 single point with independent-particle optics, 2 runs (24 atoms, 81 k-points): 14 s (1 k-point for the optics, 53 empty bands) and 98 s (72 empty bands) on 16 vCPUs (AMD EPYC).", "Together these used 34 vCPU-minutes."]}}